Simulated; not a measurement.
{"formula": "Sm3AuO6", "space_group": "P-1", "property": "large polarons", "method": {"name": "r²SCAN, by Fröhlich's model and Feynman's solution of it, from the band masses, the Born charges and the vibrations at Γ", "program": "our DFT code", "known_error": "In our tests on six simple semiconductors and halides, the electrons' coupling lay within 20% of the value that follows from measurements in five (listed by Devreese, arXiv:cond-mat/0004497) and was half of it in CuCl (whose measured phonon we took from memory), and holes, edges of d or f bands and compounds of Pb, Bi or Po weren't tested; none of those tests used our PAW files with 4f in the core."}, "notes": ["Spin–orbit coupling is left out. Where an edge is made of the levels of Au, other than s levels, it can change that carrier's mass severalfold, and the other values change with the mass.", "With 4f held in the core, the band edges are those of the other electrons, and the real crystal may have a 4f level between them.", "Masses are in electron masses, at the polar phonons' energy from each band edge, and α is the Fröhlich coupling. The model leaves out short-range forces, which can trap a carrier whatever its α.", "Here k is in the reciprocal vectors of the cell that is given.", "The remaining notes are on the crystal's structure and ground state.", "Sm is calculated as trivalent, with its 4f electrons held in the core, so their moment and levels are left out. Its PAW file is pslibrary's, regenerated with an added f projector that was set by agreement with VASP.", "Sm's empty 4f level may really lie below the conduction band, and narrow the gap.", "The gap in r²SCAN is usually too narrow, unless a real 4f level lies inside it.", "The ground state's values with spin–orbit coupling are our DFT code's without it, plus the changes that VASP finds in r²SCAN, since our DFT code can't add it with our PAW files that hold 4f electrons in the core."], "structure": {"cell": {"a": 3.727, "b": 5.629, "c": 7.073, "alpha": 90.74, "beta": 103.02, "gamma": 91.11}, "sites": [["Sm", "1a", 0, 0, 0], ["Sm", "2i", 0.3896, 0.471, 0.7335], ["Au", "1b", 0, 0, 0.5], ["O", "2i", 0.1293, 0.7923, 0.2954], ["O", "2i", 0.1555, 0.3003, 0.3835], ["O", "2i", 0.4834, 0.7443, 0.9792]], "relaxed_in": "r²SCAN", "starting_structure": "a measured one from the Crystallography Open Database"}, "values": {"electron_frohlich_coupling": 4.31, "electron_polaron_binding_meV": 223, "electron_polaron_mass_m_e": null, "hole_frohlich_coupling": null, "hole_polaron_binding_meV": null, "hole_polaron_mass_m_e": null, "mean_longitudinal_polar_phonon_meV": 49}, "ground_state": {"method": "r²SCAN", "program": "our DFT code", "energy_above_hull_meV_per_atom": 0, "magnetic_order_without_4f_moments": "none"}, "notes_on_the_results": {"notes": ["ε∞ is 4.75 and ε₀ is 17.0, and 1/ε∞ − 1/ε₀, as a mean over directions, is 0.151. The longitudinal polar modes that screen most lie between 15 and 81 meV. One mean stands for them only roughly.", "Electrons, at the zone-boundary point k = (0, 0.5, 0): the conductivity mass is 1.9, and α uses ⟨√m⟩² = 2.5. Summed over the polar modes, α is 4.31, and with a mean phonon of 49 meV the length √(ħ/2mω) is 5.6 Å. The polaron is bound by 223 meV, and its mass is 8.3. With the band's anisotropy, the coupling adds to the polaron's mass, to first order, as α = 5.86 would in a round band. By direction and band, the masses run from about 0.79 to 20 or more, so one mass stands for them only roughly. The polaron's mass counts as no value, since at so strong a coupling it rises steeply with any error in α, and the carrier may trap itself. At the zone-boundary point k = (0, 0.5, −0.5) the conduction bands are within 0.04 eV of this edge, which a parabola with that conductivity mass wouldn't be, so the electrons' values are rough.", "Holes, at the zone-boundary point k = (0, 0.5, −0.5): the conductivity mass is 2.1, and α uses ⟨√m⟩² = 2.1. Summed over the polar modes, α is 3.80, and with a mean phonon of 50 meV the length √(ħ/2mω) is 6.0 Å. The polaron is bound by 200 meV, and its mass is 5.5. With the band's anisotropy, the coupling adds to the polaron's mass, to first order, as α = 4.30 would in a round band. By direction and band, the masses run from about 1.3 to 5.1 or more, so one mass stands for them only roughly. None of these numbers for the holes counts as a value, since in r²SCAN another valley at the zone-boundary point k = (−0.5, 0.5, 0.5), or a flat stretch of the band, lies within 0.05 eV of their edge, and the model leaves that out.", "Each band within 0.12 eV of an edge is calculated out to 0.4 Å⁻¹ from it, and interpolated smoothly between the calculated directions. The conductivity mass is from the carriers' mean squared speed in those bands, by Boltzmann's weights. Their kT is set to two fifths of the phonons' energy, so that a parabolic band's current would be carried at that energy.", "For the coupling and the range of masses, a band is taken as a parabola in each direction, which understates α and the polaron's mass where it flattens further out. Where it doesn't reach the phonons' energy, the parabola is fitted where it comes nearest to that, and is rough. In the coupling, a split-off band counts by its Boltzmann factor at 300 K, or is left out if it's over 0.04 eV away and flat in some direction. A polaron's mass is the conductivity mass times the factor that Feynman's whole solution gives for the ellipsoid that best fits its band."]}, "run_times": {"this_property": ["Our DFT code, r²SCAN DFPT Γ-point phonons, permittivity and Born charges with their ground state (10 atoms, 108 k-points, 192-point k-mesh for the field's response in a reduced basis, 648-point k-mesh for the sum of the electric susceptibility): 7.5 min on 16 vCPUs (AMD EPYC).", "Our DFT code, r²SCAN single point with band energies, 2 runs (10 atoms, 72 k-points, bands at 189 k-points): 5 to 7 s each on 16 vCPUs (AMD EPYC).", "Our DFT code, r²SCAN single point with band energies, 2 runs (10 atoms, 72 k-points): 9 s (bands at 7 k-points) and 10 s (bands at 22 k-points) on 4 vCPUs (AMD EPYC).", "Together these used 2.1 vCPU-hours."]}}